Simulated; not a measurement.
{"formula": "CdZn4Se5", "space_group": "I-4m2", "property": "a calculation that gave no result", "of": {"calculation": "a search for hops corrected in HSE06", "settings": {"ion": "Zn", "by": "interstitial", "directions": 1}}, "method": {"name": "a search for hops corrected in HSE06, for the crystal as relaxed in r²SCAN", "program": "dft"}, "notes": ["The remaining notes are on the crystal's structure and ground state.", "The gap in r²SCAN is typically 20 to 30% too narrow, by our tests."], "caution": "The crystal's structure or ground state is in some doubt; see the notes after the results.", "structure": {"cell": {"a": 4.057, "c": 28.986}, "sites": [["Cd", "2a", 0, 0, 0], ["Zn", "4e", 0, 0, 0.2019], ["Zn", "4e", 0, 0, 0.3944], ["Se", "2c", 0, 0.5, 0.25], ["Se", "4f", 0, 0.5, 0.0578], ["Se", "4f", 0, 0.5, 0.6537]], "relaxed_in": "r²SCAN", "starting_structure": "a calculated one from the Materials Project"}, "ground_state": {"method": "r²SCAN", "program": "dft", "energy_above_hull_meV_per_atom": 9, "magnetic_order": "none"}, "notes_on_the_results": {"notes": ["No barrier is given for interstitial Zn, since HSE06's saddle wasn't reached in 10 steps. The search ran in the learned potential PET-MAD, in a supercell of 90 atoms that repeats every 12.2 Å, with the crystal's lattice held. The interstitial is made by adding Zn²⁺, against a uniform background charge. The lattice is r²SCAN's, and HSE06's own could give another barrier. r²SCAN by the DFT code ran first, and put the saddle that seems to limit the path at 0.65 eV above one form of the interstitial, which needn't be the lowest in r²SCAN, with no correction for the cell's size. That isn't HSE06's value. r²SCAN's forces were already small for the interstitial, which it left as the potential had relaxed it. As the potential relaxes it, without DFT, the interstitial can rest in several forms. Form A is at (0.50, 0.50, 0.40), with 4 Se at 2.47 Å, 1 Cd at 3.17 Å and 5 Zn at 2.99 to 3.03 Å. Form B, which is 0.12 eV higher, is at (0.00, 0.00, 0.30), with 4 Se at 2.47 Å and 6 Zn at 2.95 to 3.01 Å. Form C, which is 0.20 eV higher, is at (0.50, 0.50, 0.00), with 4 Se at 2.53 Å, 4 Cd at 3.10 Å and 2 Zn at 3.16 Å. Form D, which is 0.68 eV higher, is at (0.50, 0.00, 0.44), with 5 Se at 2.65 to 2.89 Å, 2 Cd at 2.79 Å and 2 Zn at 2.62 Å. In HSE06, with the potential's correction for the cell's size, form A is the lowest, and form B is 0.14 eV higher and form D is 0.76 eV higher. Energies are counted from the interstitial's lowest form, and the potential's values, with the same correction for the cell's size, are in brackets. Those values, all of the potential's other figures below and the lengths of the hops come from structures that the potential relaxed and DFT didn't. The interstitial's hop calculated in HSE06 is one from form A to form D, of 2.35 Å in the ac plane, with its saddle at 0.74 eV (0.69). DFT's steps broke off before they had settled the saddle at 0.74 eV, so that energy is only the last step's, and is no result. For the lowest interstitial and the form that is 0.14 eV higher, DFT's energy is that of a structure which the potential relaxed and DFT didn't. The potential's own energies, on structures that it relaxed and DFT didn't, give 0.69 eV. Taken as they stand, DFT's give a path along a, or along a like direction in a separate row at 0.76 eV, which includes +0.08 eV for the cell's size, from structures that the potential relaxed and DFT didn't. That figure comes from a run that broke down, so it is no result. In the supercell the potential has 0.60 eV for the saddle that limits its own easiest path, and on the same structures, with no atom moved, a second potential, PET-OMat, has 0.26 eV.", "The remaining notes are on the crystal's structure and ground state.", "Learned potentials relaxed some other structures of this formula and put them higher, and DFT didn't calculate them, so one may still be lower."]}, "run_times": {"this_calculation": ["HSE06 single point (10 atoms, 25 k-points): 14 s on 16 vCPUs (AMD EPYC).", "HSE06 single point, 15 runs (91 atoms, 1 k-point, charged cell): 98 s to 2.4 min each on 32 vCPUs (AMD EPYC), summing to 29 min.", "r²SCAN single point (10 atoms, 25 k-points): 5 s on 4 vCPUs (Intel Xeon 6975P-C).", "r²SCAN single point, 8 runs (91 atoms, 1 k-point, charged cell): 21 to 26 s each on 16 vCPUs (AMD EPYC), summing to 3.1 min.", "The learned potential PET-MAD, relaxations and nudged elastic bands for an interstitial's hops, then single points of the smaller cell in PET-OMat (91 atoms, at least 31 paths, minima and saddles relaxed again with 181 atoms): 85 min on 16 vCPUs (AMD EPYC).", "The learned potential PET-MAD, finite-difference Hessian to precondition DFT's steps, 4 runs (91 atoms): 58 to 62 s each on 4 vCPUs (Intel Xeon), summing to 4.0 min.", "Together these used 39 vCPU-hours."]}}